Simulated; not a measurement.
{"formula": "TaMo2O8", "space_group": "Cm", "property": "surface energy and band edges", "of": {"face": "(1 1 -2)", "terminations": ["O (out of MoO), with O at 0.37 Å, O at 1.29 Å and Mo at 1.49 Å beneath it as cut", "O, with O at 1.25 Å, Mo (out of MoO) at 1.40 Å and O at 1.50 Å beneath it as cut"]}, "method": {"name": "r²SCAN+U (U = 2.7 eV on Mo) on a slab", "program": "dft"}, "notes": ["The cut isn't flat, but goes round some atoms.", "The cut breaks 3.1 Mo–O (1.90 to 2.17 Å) and 1.6 Ta–O (2.11 Å) bonds per nm², for the two new faces together.", "The slab's two sides differ, so its energy and stress are their means, and any pair of numbers is in the order of the terminations.", "With a U, the d or f electrons at a face may have several states, and no other was sought.", "The slab is bare and stoichiometric. A learned potential (PET-OMat) chose its cut.", "The values leave out spin–orbit coupling.", "The remaining notes are on the crystal's structure and ground state.", "The gap in r²SCAN+U may be too narrow, but a U on Mo or W can also open a gap in a crystal that is really a metal.", "r²SCAN+U can choose the wrong magnetic order, or give one to a crystal that really has none.", "A U can give moments to a compound with one d electron that really has none, as it does the metal SrVO₃, and VO₂, whose ions really pair."], "caution": "Some of these results are doubtful; see the notes after them.", "values": {"mean_surface_energy_J_per_m2": null, "ionisation_energy_eV": null, "electron_affinity_eV": null}, "structure": {"cell": {"a": 9.423, "b": 5.896, "c": 6.397, "beta": 96.24}, "sites": [["Ta", "2a", 0, 0, 0], ["Mo", "2a", 0.3617, 0, 0.3067], ["Mo", "2a", 0.6281, 0, 0.7107], ["O", "2a", 0.175, 0, 0.2404], ["O", "2a", 0.4055, 0, 0.5822], ["O", "2a", 0.6746, 0, 0.463], ["O", "2a", 0.8196, 0, 0.8572], ["O", "4b", 0.0837, 0.2287, 0.8494], ["O", "4b", 0.4309, 0.2476, 0.1986]], "relaxed_in": "r²SCAN+U (U = 2.7 eV on Mo)", "starting_structure": "a calculated one from the Alexandria database", "slab": {"atoms": 132, "thickness_A": 16.5, "surface_cell": {"a": 11.12, "b": 12.3, "gamma": 69.7}}}, "ground_state": {"method": "r²SCAN+U", "program": "dft", "energy_above_hull_meV_per_atom": 44, "magnetic_order": "antiferromagnetic"}, "notes_on_the_results": {"notes": ["Those differ slightly, which adds to the error of any difference between the runs, and can by itself fail a check.", "As cut, the slab seems to have an electric field inside, from a polar cut or from charge that passes between its sides, and it wasn't relaxed. Another termination of this face needn't have one. Such a field tilts a slab's levels, and makes its energy depend on its thickness. So its figures are unreliable, and none is given as a value."], "on_the_method": {"known_error": "None applies, since it gives no value."}}, "run_times": {"this_property": ["The learned potential PET-OMat, first guess at the structure, which DFT may not use (22 atoms): 15 s on 4 vCPUs (AMD EPYC).", "The learned potential PET-OMat, screening and relaxations of candidate slabs, 4 runs: from 2.2 min (at most 96 atoms, 1 face) to 6.9 min (at most 96 atoms, 12 faces) on 16 vCPUs (Intel Xeon), summing to 16 min.", "r²SCAN+U single point (66 atoms, 12 k-points, spin-polarised, cell with vacuum): 8.5 min on 16 vCPUs (AMD EPYC).", "r²SCAN+U single point (110 atoms, 8 k-points, spin-polarised, cell with vacuum): 9.8 min on 32 vCPUs (AMD EPYC).", "r²SCAN+U single point, 12 runs (spin-polarised): from 13 s (22 atoms, 48 k-points) to 25 min (66 atoms, 60 k-points, cell with vacuum) on 16 vCPUs (AMD EPYC), summing to 55 min.", "r²SCAN+U single point, 3 runs (spin-polarised, cell with vacuum): from 15 min (110 atoms, 40 k-points) to 37 min (132 atoms, 25 k-points) on 32 vCPUs (AMD EPYC), summing to 70 min.", "r²SCAN+U relaxation in a fixed cell, 5 runs (spin-polarised): from 56 s (22 atoms, 56 k-points, 8 steps) to 19 min (110 atoms, 8 k-points, cell with vacuum, 17 steps) on 16 vCPUs (AMD EPYC), summing to 41 min.", "r²SCAN+U single point with band energies (110 atoms, 10 k-points, bands at 22 k-points, spin-polarised, cell with vacuum): 9.3 min on 16 vCPUs (AMD EPYC).", "r²SCAN+U single point with band energies (22 atoms, 24 k-points, bands at 1 k-point, spin-polarised): 22 s on 4 vCPUs (AMD EPYC).", "HSE06 single point with band energies, 2 runs (22 atoms, 24 k-points, bands at 4 k-points, spin-polarised): 56 to 60 s each on 16 vCPUs (AMD EPYC).", "PBEsol+U single point, 2 runs (22 atoms, 8 k-points, spin-polarised): 9 to 10 s each on 4 vCPUs (AMD EPYC).", "PBEsol+U search for the lowest filling of the orbitals (22 atoms, 8 k-points, spin-polarised, light settings): 37 s on 4 vCPUs (AMD EPYC).", "Together these used 78 vCPU-hours.", "These runs were for 4 cuts of its faces together."]}}